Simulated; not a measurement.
{"step": "SiCl3N(CH3)2* → N(CH3)2* + SiCl3*", "face": "tetragonal WSi₂(112)", "about": "Part of a network of reactions for the thermal atomic layer deposition of WSi2 on itself. The slab was cut from the crystal at rev-vdW-DF2's lattice (a = 3.226, c = 7.858 Å), and is 8.4 Å thick, with its lowest 57% of atoms held and Si outermost. In rev-vdW-DF2 it had the lowest surface energy of 19 endings of 9 low-index faces that aren't polar, each in its smallest cell, at chemical potentials midway between those of the film's equilibria with its two neighbouring solids. In rev-vdW-DF2's tests of this slab with Cl, CO and an adatom, a finer k-mesh than the energies' moved an energy of adsorption by up to 0.005 eV (0.3%), a wider cell (where the site was the same) by 0.04 eV (2.4%), and more held layers by 0.09 eV (5.5%), where the percentages are of those energies' mean size. Its outer atoms shift off their symmetric places, in patterns that lie within 0.02 eV a cell of one another. The film is taken to be this form of the crystal, though it may grow in another, or be amorphous.", "method": "Plane-wave PAW DFT in our DFT code. rev-vdW-DF2 made the structures and vibrations, from starts that learned potentials proposed, and r²SCAN+rVV10, optB88-vdW and RPBE are single points on those structures. optB88-vdW is close kin to rev-vdW-DF2, so their agreement shows little, and RPBE has no dispersion, so it binds large fragments too weakly. A star marks what is adsorbed. Each fragment is alone in its cell on a clean face, where a film that grows is crowded and rough. Energies are electronic, with no zero-point energy unless they say so. The slab is W24Si60, with its lowest 48 atoms held, in a cell of 1.24 nm² by 27.5 Å, with a dipole correction. Its k-mesh is 2×2 shifted for structures and 3×3 for energies, which are extrapolated from a Gaussian smearing of 0.2 eV. Each energy had a search for lower electronic states. rev-vdW-DF2's also tested for a magnet, and the other methods have spin only where it found one. Wavenumbers are with the slab held still, so by the reduced mass the stretch of a bond to one of its atoms is too low, by up to about half where that atom is much the lighter. Reactants and products are each at their lowest found, and apart, from runs that aren't among those timed here. For a metal complex that any cycle doses, a whole silane, H2, O2, O3 and N2O, that is only among the forms in which it lands from the gas. Free molecules and solids were relaxed in rev-vdW-DF2 too, in cells and meshes of their own, and each method has one cutoff for them and the slab. Atoms count as bonded within 1.22 times the sum of their covalent radii plus 0.1 Å, and hollows of different stacking aren't told apart.", "search": "The learned potential PET-MAD began 36 scans and 80 guesses with the bonds half made, and refined the lowest. Another learned potential climbed from 32 copies of the lowest tops. DFT tried 2 of the lowest paths, and a lower one may exist. Moves between sites and conformers are taken to be faster than the step. One calculator jumped between all these structures, which is the likely cause of any warning on its trajectory's energy.", "known_errors": ["Against 15 barriers of small molecules on Ru, Rh, Ir and NiAl, derived from measurements (three are those of functionals that match molecular beams, one of them RPBE), the mean absolute error was 0.41 eV (46% of the mean size) in rev-vdW-DF2, 0.50 (55%) in r²SCAN+rVV10, 0.35 (39%) in optB88-vdW and 0.16 (18%) in RPBE. On average rev-vdW-DF2 put the 7 from the gas 0.56 eV (77%) too low, the 5 splittings on the surface 0.29 eV (31%) too low and the 3 recombinations 0.28 eV (22%) too high. In rev-vdW-DF2, 29 differences between them of over 0.2 eV (0.87 on average) were 58% off, and 86% had the right sign. So rev-vdW-DF2 missed our pass mark (0.2 eV and 25%, with differences under 50% off and 85% right in sign). RPBE met it. Trends between faces are barely tested. No measured case had a halogen, a precursor or a large ligand, or was on Mo or a silicide.", "A random 162 steps were searched again on PET-MAD alone, about three times as hard and from another seed. In rev-vdW-DF2 its top was over 0.1 eV lower (about 14% of a typical barrier) in 24, and that much higher in 11. Only 10 of the lower ones were converged saddles that lead to the products, and those were at most 0.5 eV lower.", "As a test of the program alone, VASP made r²SCAN+rVV10 single points on the same structures for 1099 steps of smaller fragments without spin. Its barriers differed from our DFT code's by a mean 0.004 eV (0.6% of their mean size), and by at most 0.03."], "outcome": "On the lowest proposed path DFT couldn't converge this step's saddle, so the barrier is only an estimate, which may be too high or too low. The top is no stationary point: DFT relaxed it with its reacting coordinates held where PET-MAD's path was highest, and with springs on any other bond within the adsorbate that was about to part. Its distances from the slab were held too, as a first relaxation slid away from that point or was otherwise unsound. ", "reaction_energy_eV": {"rev-vdW-DF2": -0.92, "r²SCAN+rVV10": -0.93, "optB88-vdW": -0.95, "RPBE": -1.37, "range": "0.45 eV, 43% of their mean size (0.03 eV without RPBE)", "signs": "agree"}, "in_rev-vdW-DF2": {"apart": {"SiCl3N(CH3)2*": "N to 1 Si", "N(CH3)2*": "N to 1 Si", "SiCl3*": "Si to 1 Si"}, "at_the_top": {"bonds_to_the_slab_Å": {"N5–Si(s)": [1.91]}, "own_bonds_Å": {"C1–N5": 1.48, "N5–C6": 1.47, "N5–Si10": 2.28, "Si10–Cl11": 2.05, "Si10–Cl12": 2.06, "Si10–Cl13": 2.03}, "bader_charge_e": -0.3, "bader_charges_e": {"C1": 0.28, "N5": -1.34, "C6": 0.28, "Si10": 2.45, "Cl11": -0.72, "Cl12": -0.72, "Cl13": -0.73}, "work_function_eV": {"clean": 4.63, "with_it": 3.94}, "largest_move_of_a_slab_atom_Å": 0.21, "wavenumbers_cm-1": "189i 30 42 54 66 73 90 110 137 183 193 222 256 268 274 314 340 398 492 545 597 858 1002 1057 1111 1115 1199 1373 1396 1414 1424 1434 1444 2897 2914 2982 2984 3018 3023"}}, "notes": ["SiCl3N(CH3)2* is taken as it lands from the gas, with no full bond from its Si to the slab. A form with one may be much lower, and may be the one in which it lands on another face.", "In RPBE the reactant lies above the free molecule at this structure, so that method's rates here mean little."], "run_times": ["a search for a fragment's poses with the learned potential PET-MAD (97 atoms): 887 s on 16 vCPUs (AMD EPYC).", "a search for a step's saddles with the learned potential PET-MAD (97 atoms): 4,199 s on 16 vCPUs (Intel Xeon).", "rev-vdW-DF2 search for a saddle and its ends in our DFT code, with the learned potential PET-MAD choosing the steps, 2 runs (97 atoms): 521 to 3,478 s each on 16 vCPUs (AMD EPYC, Intel Xeon).", "rev-vdW-DF2 relaxation of a slab in our DFT code (84 atoms): 26 s on 16 vCPUs (AMD EPYC).", "rev-vdW-DF2 single point on a slab in our DFT code, with a search for lower electronic states, 3 runs (84 to 97 atoms): 15 to 300 s each on 16 vCPUs (AMD EPYC).", "r²SCAN+rVV10 single point on a slab in our DFT code, with a search for lower electronic states, 2 runs (84 to 97 atoms): 90 to 128 s each on 16 vCPUs (AMD EPYC).", "optB88-vdW single point on a slab in our DFT code, with a search for lower electronic states, 2 runs (84 to 97 atoms): 30 to 40 s each on 16 vCPUs (AMD EPYC).", "RPBE single point on a slab in our DFT code, with a search for lower electronic states, 2 runs (84 to 97 atoms): 33 to 39 s each on 16 vCPUs (AMD EPYC, Intel Xeon).", "searches for saddles and their ends with a learned potential, and not DFT (97 atoms): 26 s on one shared H100.", "rev-vdW-DF2 relaxation of a held top in our DFT code, with the learned potential PET-MAD choosing the steps (97 atoms): 87 s on 16 vCPUs (AMD EPYC).", "rev-vdW-DF2 force constants of an adsorbate by finite differences in our DFT code, 3 runs (97 atoms): 291 to 821 s each on 16 vCPUs (AMD EPYC, Intel Xeon)."]}